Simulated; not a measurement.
{"formula": "K3Al2H9", "space_group": "P6_3/mmc", "property": "electric field gradients and quadrupole couplings", "method": {"name": "r²SCAN", "program": "dft", "known_error": "In our tests on 74 crystals, 83 quadrupole couplings of various elements lay typically 10% from the measured ones, and within 25% four times in five, though small ones can be far off."}, "notes": ["The gradients are for atoms at rest. Vzz is the tensor's principal value of largest size. A coupling is the size of eQVzz/h, for the isotope's tabulated quadrupole moment Q (Stone, IAEA, INDC(NDS)-0833, 2021). A site's number counts its element's sites in the structure's order.", "Our tests had no ²H.", "The remaining notes are on the crystal's structure and ground state.", "The gap in r²SCAN is typically 20 to 30% too narrow, by our tests."], "values": {"sites": {"K1": {"Vzz_1e21_V_per_m2": -1.0, "asymmetry": 0.0, "isotope": "39K", "quadrupole_coupling_size_MHz": 1.46, "highest_NQR_line_MHz": 0.728}, "K2": {"Vzz_1e21_V_per_m2": 1.26, "asymmetry": 0.0, "isotope": "39K", "quadrupole_coupling_size_MHz": 1.83, "highest_NQR_line_MHz": 0.917}, "Al": {"Vzz_1e21_V_per_m2": 1.23, "asymmetry": 0.0, "Vzz_axis": "along c", "isotope": "27Al", "quadrupole_coupling_size_MHz": 4.37, "highest_NQR_line_MHz": 1.31}, "H1": {"Vzz_1e21_V_per_m2": -0.38, "asymmetry": 0.17, "isotope": "2H", "quadrupole_coupling_size_MHz": 0.026, "highest_NQR_line_MHz": 0.021}, "H2": {"Vzz_1e21_V_per_m2": 0.68, "asymmetry": 0.03, "isotope": "2H", "quadrupole_coupling_size_MHz": 0.047, "highest_NQR_line_MHz": 0.035}}}, "structure": {"cell": {"a": 5.676, "c": 14.085}, "sites": [["K", "2b", 0, 0, 0.25], ["K", "4f", "1/3", "2/3", 0.0782], ["Al", "4f", "1/3", "2/3", 0.6586], ["H", "6h", 0.5316, 0.0632, 0.25], ["H", "12k", 0.1844, 0.3688, 0.601]], "relaxed_in": "r²SCAN", "starting_structure": "a calculated one from the Alexandria database"}, "ground_state": {"method": "r²SCAN", "program": "dft", "energy_above_hull_meV_per_atom": 0, "magnetic_order": "none"}, "notes_on_the_results": {"notes": ["By Löwdin's projections, Al's p orbital along the axis of Vzz holds 0.63 electrons, and the two across it 0.75 each on average. These counts move charge from anions to cations, so they compare only between sites with like neighbours, and to about 0.03 electron. In our tests an imbalance of under 0.2 electron followed the gradient poorly."]}, "run_times": {"this_property": ["r²SCAN single point with electric field gradients (28 atoms, 147 k-points): 11 s on 4 vCPUs (Intel Xeon).", "r²SCAN single point (28 atoms, 147 k-points): 15 s on 4 vCPUs (Intel Xeon).", "Together these used 1.7 vCPU-minutes."]}}